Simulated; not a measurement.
{"formula": "TlMgGaO4", "space_group": "R3m", "property": "band gap", "method": {"name": "HSE06, without phonons or spin–orbit coupling, but for the values that name the coupling", "program": "dft", "known_error": "In our tests on 31 oxides and halides of Zn, Cd, Ga, In, Ge, Sn or Sb, HSE06's gap was nearly always narrower than the measured one, by 0.55 eV on average."}, "notes": ["The change that spin–orbit coupling makes to the gap is from HSE06 made self-consistent with it.", "Coordinates of k are in the reciprocal axes of the conventional cell."], "values": {"band_gap_eV": 2.39, "gap_type": "indirect", "valence_top_at": "zone-boundary point k = (0, 0.5, 1)", "conduction_bottom_at": "Γ", "least_direct_gap_eV": 2.42, "least_direct_gap_at": "Γ", "band_gap_with_spin_orbit_eV": 2.36, "gap_type_with_spin_orbit": "direct, or nearly so", "least_direct_gap_with_spin_orbit_eV": 2.36}, "structure": {"cell": {"a": 3.405, "c": 25.509}, "sites": [["Tl", "3a", 0, 0, 0], ["Mg", "3a", 0, 0, 0.2117], ["Ga", "3a", 0, 0, 0.7874], ["O", "3a", 0, 0, 0.1241], ["O", "3a", 0, 0, 0.2901], ["O", "3a", 0, 0, 0.7126], ["O", "3a", 0, 0, 0.8633]], "relaxed_in": "r²SCAN", "starting_structure": "a calculated one, made by putting other elements into a structure from the Materials Project or the Crystallography Open Database and relaxing it with the learned potential PET-OMat"}, "ground_state": {"method": "r²SCAN", "program": "dft", "energy_above_hull_meV_per_atom": 43, "band_gap_eV": 1.48, "band_gap_with_spin_orbit_eV": 1.44, "magnetic_order": "none"}, "run_times": {"this_property": ["HSE06 single point (7 atoms, 256 k-points): 11 s on 16 vCPUs (Intel Xeon).", "HSE06 single point with band energies (7 atoms, 49 k-points, bands at 2 k-points): 10 s on 16 vCPUs (Intel Xeon).", "HSE06+SOC single point with band energies (7 atoms, 49 k-points, bands at 2 k-points): 40 s on 16 vCPUs (Intel Xeon).", "Together these used 16 vCPU-minutes."]}}